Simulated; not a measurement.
{"formula": "La1.5Bi0.5Sn2O7", "space_group": "Fd-3m", "property": "random alloy", "of": {"alloy": "(La1-xBix)2Sn2O7", "x": 0.25}, "method": {"name": "r²SCAN on a special quasirandom cell of 110 atoms, at 0 K and without the entropy of mixing; the gap is HSE06's without spin–orbit coupling, self-consistent on one k-point, plus what a dense mesh adds in the end members, and with degenerate band edges averaged", "program": "The DFT code, and icet 4.0 for the arrangement", "known_error": "In our tests on 56 compounds of Tl, Pb or Bi, HSE06 without spin–orbit coupling missed the measured gap by 0.5 eV on average, and was usually too wide."}, "notes": ["In our tests two codes' mixing energies differed by up to 1.3 meV per atom, which here would be 0.04 eV in the interaction parameter.", "The distances are means over each shared site's 8 nearest atoms."], "caution": "Some of these results are doubtful; see the notes after them.", "structure": {"origin_choice": 2, "cell": {"a": 10.719}, "sites": [[{"La": 0.75, "Bi": 0.25}, "16c", 0, 0, 0], ["Sn", "16d", 0.5, 0.5, 0.5], ["O", "8a", 0.125, 0.125, 0.125], ["O", "48f", 0.4209, 0.125, 0.125]], "relaxed_in": "r²SCAN", "starting_structure": "one between the relaxed La2Sn2O7 and Bi2Sn2O7, both begun in the structure of La2Sn2O7, which is a calculated one from the Materials Project"}, "values": {"band_gap_eV": 4.3, "band_gap_with_spin_orbit_eV": null, "gap_type": null, "bowing_at_this_x_eV": null, "end_members_gaps_in_this_structure_eV": {"La2Sn2O7": 4.4, "Bi2Sn2O7": 3.83}, "mixing_energy_meV_per_atom": -5.9, "interaction_parameter_eV_per_shared_site": -0.172, "formation_energy_eV_per_atom": -2.519, "density_g_per_cm3": 7.14, "volume_Å3_per_atom": 14.0, "volume_above_vegards_law_percent": 0.5, "mean_nearest_neighbour_distances_Å": {"La–O": 2.56, "Bi–O": 2.58}}, "ground_state": {"method": "r²SCAN", "program": "dft", "energy_above_hull_meV_per_atom": 0}, "notes_on_the_results": {"notes": ["The valence top has only 26% of its weight at X, unlike an end member's, so the gap counts as neither direct nor indirect. It may be narrower in a larger cell.", "The gap with spin–orbit coupling has no value, since the valence top's levels lie 0.05 eV apart in this cell, and the coupling moves them differently. Taken as it stands, the coupling's change of −0.07 eV would give 4.23 eV.", "The bowing has no value, since a band edge is unlike the end members'. Taken as they stand, the gaps would give 1.11 eV.", "That figure is of the gap from X to Γ, which is 4.73 eV in La2Sn2O7 and 3.83 in Bi2Sn2O7.", "By a learned potential, Bi2Sn2O7 would distort in this structure and gain 19 meV per atom. Its energy and volume leave that out, while the alloy's cell was free to distort, so the mixing energy may be too low, and the departure from Vegard's law may be the distortion's.", "Among measured and predicted phases the hull is of La2Sn2O7 (Fd-3m) and Bi2Sn2O7 (Cc), and lies 6 meV per atom below the end members in this structure, from which the mixing energy is taken.", "The structure is the supercell's average, in La2Sn2O7's symmetry, and the atoms lie up to 0.38 Å from its sites. A learned potential took the relaxation's first steps, and DFT finished it.", "The formation energy is relative to rhombohedral Bi, double hcp La, grey Sn and O₂ molecules.", "Another structure of this formula, one built by analogy with a form of Y₃BiSn₄O₁₄, in space group R-3m, lies 2 meV per atom above the crystal, which counts as a tie, and has nearly the same volume."]}, "run_times": {"this_property": ["r²SCAN single point, 3 runs (22 atoms): from 4 s (3×3×3 k-mesh) to 11 s (5×5×5 k-mesh) on 4 vCPUs, summing to 21 s.", "r²SCAN relaxation (22 atoms, 3×3×3 k-mesh, 5 steps): 12 s on 4 vCPUs (Intel Xeon Platinum 8488C).", "r²SCAN single point with band energies, 2 runs (22 atoms, 3×3×3 k-mesh): 5 s (bands at 2 k-points) and 10 s (bands at 20 k-points) on 4 vCPUs (AMD EPYC).", "r²SCAN+SOC single point with band energies (22 atoms, 3×3×3 k-mesh, bands at 5 k-points): 9 s on 16 vCPUs (AMD EPYC).", "The learned potential PET-MAD, first guess at the structure, which DFT may not use (22 atoms): 15 s on 4 vCPUs (AMD EPYC).", "r²SCAN single point, 5 runs (22 atoms): from 12 s (3×3×3 k-mesh, spin-polarised) to 18 s (40 k-points) on 4 vCPUs (AMD EPYC), summing to 73 s.", "r²SCAN relaxation, 3 runs (22 atoms, 3×3×3 k-mesh): from 9 s (2 steps) to 13 s (6 steps) on 4 vCPUs (AMD EPYC), summing to 34 s.", "r²SCAN relaxation (110 atoms, 2×2×2 k-mesh, 5 steps): 82 s on 16 vCPUs (AMD EPYC).", "r²SCAN single point with band energies, 5 runs (22 atoms): from 8 s (5 k-points, bands at 3 k-points) to 16 s (3×3×3 k-mesh, bands at 21 k-points) on 4 vCPUs (AMD EPYC), summing to 51 s.", "r²SCAN single point with band energies (110 atoms, 1 k-point, bands at 8 k-points): 36 s on 16 vCPUs (AMD EPYC).", "The learned potential PET-MAD, relaxations of the shaken end members, with the choice of their supercell (110 atoms): 2.4 min on 4 vCPUs (AMD EPYC).", "HSE06 single point with band energies, 4 runs (22 atoms, bands at 3 k-points): from 16 s (16 k-points) to 33 s (5 k-points) on 16 vCPUs (AMD EPYC), summing to 97 s.", "icet and the learned potential PET-MAD, search for a special quasirandom structure, and its relaxation to start DFT from (110 atoms): 85 s on 4 vCPUs (AMD EPYC).", "r²SCAN+SOC single point with band energies, 2 runs (22 atoms, 5 k-points, bands at 3 k-points): 22 s each on 4 vCPUs (AMD EPYC).", "r²SCAN+SOC single point with band energies (110 atoms, 1 k-point, bands at 2 k-points): 92 s on 16 vCPUs (AMD EPYC).", "HSE06 single point with unfolded bands (110 atoms, 1 k-point, bands at 3 k-points): 29 min on 16 vCPUs (AMD EPYC).", "Together these used 9.7 vCPU-hours.", "Of these, the runs added for a random alloy's supercell (methods run: r²SCAN, a learned potential, HSE06, r²SCAN+SOC) used 9.6 vCPU-hours.", "A calculation may also rest on runs that weren't added for it.", "Its runs, timed or not, include those on its pure end members."]}}